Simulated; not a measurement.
{"formula": "C9H9N5O", "space_group": "P-1", "property": "effective masses", "method": {"name": "r²SCAN+rVV10 without spin–orbit coupling or phonons, as the bare bands' conductivity masses, averaged over each edge's carriers at 300 K", "program": "The DFT code and BoltzTraP2 26.3.1"}, "notes": ["A carrier's mass is the harmonic mean over directions.", "The distance to the next band is the least at one k-point, among the states within 0.1 eV of the edge.", "A density-of-states mass gives the effective density of states at 300 K, and can lie under the conductivity mass where a band isn't parabolic.", "Coordinates of k are in the reciprocal axes of the conventional cell."], "caution": "The crystal's structure or ground state is in some doubt; see the notes after the results.", "values": {"electron_mass_mₑ": 3.7, "electron_masses_by_direction_mₑ": {"at 12° from [1−1−1]": 2.0, "at 21° from [110]": 3.9, "at 25° from [1−11]": 28}, "electron_density_of_states_mass_mₑ": 5.3, "effective_density_of_conduction_states_at_300_K_per_cm3": 3e+20, "conduction_bottom_at": "zone-boundary point k = (0.5, 0.5, 0.5)", "distance_to_the_next_conduction_band_eV": 0.29, "hole_mass_mₑ": 11, "hole_masses_by_direction_mₑ": {"at 17° from [011]": 8.1, "at 18° from [11−1]": 9.2, "at 22° from [1−11]": 23}, "hole_density_of_states_mass_mₑ": 8.5, "effective_density_of_valence_states_at_300_K_per_cm3": 6.2e+20, "valence_top_at": "zone-boundary point k = (0.5, 0.5, 0.5)", "distance_to_the_next_valence_band_eV": 0.01}, "structure": {"cell": {"a": 6.36, "b": 7.436, "c": 10.064, "alpha": 77.65, "beta": 81.09, "gamma": 69.91}, "sites": [["C", "2i", 0.0388, 0.2037, 0.3938], ["C", "2i", 0.0529, 0.0947, 0.1832], ["C", "2i", 0.0716, 0.8193, 0.7079], ["C", "2i", 0.0637, 0.6094, 0.1683], ["C", "2i", 0.136, 0.6235, 0.2938], ["C", "2i", 0.2734, 0.1381, 0.3877], ["C", "2i", 0.2865, 0.028, 0.1763], ["C", "2i", 0.3815, 0.5597, 0.2745], ["C", "2i", 0.3953, 0.0488, 0.2793], ["H", "2i", 0.0338, 0.9219, 0.8959], ["H", "2i", 0.1787, 0.3747, 0.945], ["H", "2i", 0.2536, 0.7693, 0.7002], ["H", "2i", 0.2642, 0.3496, 0.7779], ["H", "2i", 0.2645, 0.6498, 0.5032], ["H", "2i", 0.3561, 0.158, 0.4673], ["H", "2i", 0.3835, 0.958, 0.0921], ["H", "2i", 0.4173, 0.5317, 0.9043], ["H", "2i", 0.4225, 1.0061, 0.7249], ["O", "2i", 0.4832, 0.443, 0.647], ["N", "2i", 0.0026, 0.6983, 0.3945], ["N", "2i", 0.0933, 0.708, 0.4989], ["N", "2i", 0.1528, 0.3337, 0.8604], ["N", "2i", 0.2377, 0.5426, 0.0821], ["N", "2i", 0.4292, 0.5117, 0.1491]], "relaxed_in": "r²SCAN+rVV10", "starting_structure": "a measured one from the Crystallography Open Database"}, "ground_state": {"method": "r²SCAN+rVV10", "program": "dft", "energy_above_hull_meV_per_atom": 243, "magnetic_order": "none"}, "notes_on_the_results": {"notes": ["The remaining notes are on the crystal's structure and ground state.", "In our tests on crystals of molecules, so narrow a gap in r²SCAN+rVV10 was typically 25 to 40% narrower than HSE06's, which may itself be too narrow."], "on_the_method": {"known_error": "We have no test on crystals of molecules or on bands as narrow as its electrons' and holes', whose masses depend strongly on the functional, and whose real carriers often hop as small polarons."}}, "run_times": {"this_property": ["r²SCAN+rVV10 single point with band energies, 5 runs (48 atoms, 24 k-points): from 15 s (bands at 71 k-points) to 46 s (bands at 320 k-points) on 16 vCPUs (Intel Xeon), summing to 2.6 min.", "BoltzTraP2, band interpolation and Boltzmann transport (48 atoms, 6 bands, 493 irreducible k-points): 5 s on 4 vCPUs (AMD EPYC).", "Together these used 41 vCPU-minutes."]}}